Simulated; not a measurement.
{"formula": "Zr2Ti3Co4", "space_group": "P2_1/c", "property": "orbital make-up of the electronic states", "method": {"name": "r²SCAN, with Löwdin's projections of the states", "program": "our DFT code", "known_error": "In our tests on 61 crystals, our DFT code and VASP agreed within 0.05 eV on a centre and 1 point on a share nine times in ten, but another choice of orbitals often changes a share by 10 to 60% of itself, and typically moves a centre by 0.1 eV, or by 0.3 for an early metal's d and 0.7 for a metal's p."}, "notes": ["Our DFT code projects the states on free atoms' orbitals, made orthogonal by Löwdin's method, and our own script averages over energy, so counts and shares are approximate.", "A shell's centre is the mean energy of the middle 80% of its filled states, over all its element's atoms, and its marks are the means around their 10% and 90% points. Its count includes its share of the bonds, so a formally empty shell has one too.", "Energies are from the Fermi level, and states are counted down to −12 eV, or −17 for Zr 4d and Ti 3d. A shell may have gaps between its marks, so its centre is a mean and needn't be a level. Weight in a distant band can pull a mark far out, and the centre too.", "Densities of states are of both spins, and are converged to about 5%, except beside narrow peaks and in dips. Those at the Fermi level are averaged over about 0.1 eV, so beside a steep edge they take in its tail.", "The rest of the states lies in shells that aren't named, such as most elements' outer s, or in no orbital, as between the atoms. Most metals' empty p shells aren't projected on, so their neighbours' counts and shares take in part of that weight.", "The remaining notes are on the crystal's structure and ground state.", "r²SCAN puts the magnetic metals Cr, Fe and Co too low in energy beside many of their compounds, so one that has been made can seem unstable, most of all where that element is among its competing phases."], "values": {"filled_shells": {"Zr 4d": {"electrons_per_atom": 3.1, "centre_eV": -2.1, "lower_mark_eV": -3.8, "upper_mark_eV": -0.4}, "Ti 3d": {"electrons_per_atom": 3.0, "centre_eV": -2.05, "lower_mark_eV": -3.6, "upper_mark_eV": -0.4}, "Co 3d": {"electrons_per_atom": 7.9, "centre_eV": -1.98, "lower_mark_eV": -3.2, "upper_mark_eV": -0.9}}, "states_at_the_fermi_level_per_eV_per_atom": 0.8, "mean_states_per_eV_per_atom_in_ranges_from_the_fermi_level": {"−1.5 to 0 eV": 1.23, "−0.3 to 0 eV": 0.78, "0 to 0.3 eV": 0.72, "0 to 1.5 eV": 0.96}, "shares_at_the_fermi_level_percent": {"Ti 3d": 34, "Co 3d": 26, "Zr 4d": 23, "the rest": 17}, "states_at_the_fermi_level_per_eV_per_atom_of_its_element": {"Zr 4d": 0.83, "Ti 3d": 0.81, "Co 3d": 0.46}}, "structure": {"cell": {"a": 6.02, "b": 7.083, "c": 6.773, "beta": 111.55}, "sites": [["Zr", "4e", 0.3388, 0.1943, 0.43], ["Ti", "2a", 0, 0, 0], ["Ti", "4e", 0.2229, 0.5944, 0.2062], ["Co", "4e", 0.1105, 0.6509, 0.853], ["Co", "4e", 0.3903, 0.5629, 0.6347]], "relaxed_in": "r²SCAN", "starting_structure": "a calculated one from the Alexandria database"}, "ground_state": {"method": "r²SCAN", "program": "our DFT code", "energy_above_hull_meV_per_atom": 135, "magnetic_order": "none"}, "notes_on_the_results": {"notes": ["Within 1.5 eV of the Fermi level the density of states, per eV and atom and averaged over about 0.1 eV, is highest (2.04) at the lower end of that range. Within 1.5 eV of the Fermi level it is lowest (0.69) at +0.15 eV."]}, "run_times": {"this_property": ["Our DFT code, r²SCAN single point with density of states (18 atoms, 210 k-points, 1,320-point k-mesh for the density of states): 94 s on 16 vCPUs (AMD EPYC)."]}}